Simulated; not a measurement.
{"what": "Modifying a surface, as before an etch: O replaced by 2 Br, on a rearranged form of bare anatase TiO₂(001)", "coverage": "1 exchange in the cell, which is 0.8 per nm², or 1/9 for each (1×1) cell of the unreconstructed face", "series": "The coverage changes, through 1, 2, 4, 7 and 9 in the cell.", "method": "Plane-wave PAW DFT in our DFT code, with a smooth cutoff centred on 570 eV, a Γ-centred 2×2 mesh, a dipole correction, and Gaussian smearing of 0.02 eV, extrapolated to zero. Slabs and gases were relaxed in r²SCAN+rVV10. RPBE, rev-vdW-DF2 and HSE06 are single points on the r²SCAN+rVV10 structures and lattice, and of those only rev-vdW-DF2 has dispersion. The cell keeps the untreated lattice, so a modified layer can be strained. Energies have no zero-point, thermal or spin–orbit terms, and none is a barrier. Each slab's energy had a search for lower electronic states, spin-polarised ones included (a lighter one in HSE06). Each gas is the lowest of a few shapes, in each functional's own lowest spin, which needn't be the measured ground state.", "starting_surface": "Ti₃₆O₇₂, over 128.3 Å². The slab was cut from the bulk crystal, with 4 trilayers, of which the lowest 2 are held. Its back is bare and relaxed. This slab is the plain cut, which leaves out any reconstruction of the real clean face. An adsorbate can open its strained Ti–O–Ti bridges. All that, and any count in its name, describes the surface as it was first made. A further search with nothing added, on learned potentials and then in DFT, found a rearranged form, which is the start here. Its energy against the first, in eV a cell, is -0.79 in r²SCAN+rVV10, -2.06 in RPBE and -0.95 in rev-vdW-DF2. Back bonds broken: 8 Ti–O. New ones: 3 Ti–O. Atoms other than H, N, O, S and halogens that lie over 1.2 Å from the first places that they best match: 2 Ti (up to 2.6 Å). Its top, from which heights count, lies 1.7 Å above the first form's. A real surface needn't have this form.", "search": "Basin hopping with short anneals, on the learned potentials PET-MAD-XS and PET-MAD-S (1.6), which have no spin, tried 5,319 structures, with the added atoms on the surface, in its bonds and beneath it. The lowest from a search that began on the surface as it was first made was a start and a candidate too. The lowest structures at a neighbouring coverage (after a further search) and with other added elements were also tried here, first on a learned potential. The surface's own atoms could move, but none was added or lost beyond the exchange, which fixes only the net composition. A structure didn't count if a molecule had come off, if two like added atoms had bonded, if one lay among the held atoms, or if it stood over 6 Å above the starting top. DFT calculated 11 of them and relaxed 5, with PET-MAD-S choosing the optimiser's steps. The lowest in this cell needn't be the real surface's form, nor one that it can reach.", "known_errors": "This surface's values haven't been checked against measurements. On elemental metals, r²SCAN+rVV10 overbound 14 measured adatoms by a mean 12% of their bonds (0.41 eV), and RPBE erred by 5%. Against nine measured enthalpies of reactions among main-group gases, the bare electronic energies were off by a mean 2% (0.16 eV) in r²SCAN+rVV10, 8% in RPBE, 5% in rev-vdW-DF2 and 2% in HSE06. Against four of tungsten's fluorides, which also lack spin–orbit coupling, r²SCAN+rVV10 overbound by a mean 7% (0.9 eV). Removal energies haven't been checked against measurements, and aren't etch rates. They can jump by several eV between coverages, with how well the hole heals. Of about 1,600 whose remaining atoms another calculation also reached, a fifth were over 10% lower with the rest in its lowest known form. RPBE's removal energies can be far below the others'. In one test each on Si, TiN and HfO₂, relaxing the slabs in RPBE at its own volume raised them by 1, 5 and 19% (up to 0.65 eV), which closed under a fifth of that difference. A second search, twice as hard and from another seed, ended over 0.05 eV a cell above or below the first in 3 of 78 plain overlayers, and in 33 of 76 rebuilt layers. Those 33 differed by a median 3% of the mean reaction energy (0.04 eV), and four by over 10%. On the same structures and one k-point, VASP differed from our DFT code by a mean 0.7% in both 173 reaction energies (0.01 eV) and 100 removal energies (0.03 eV). Lower structures can still have been missed. A rebuilt layer's shift of levels depends on the structure that its search ended in, which all the methods share. In 76 such layers a second search moved it by a mean 22% (0.24 eV) in r²SCAN+rVV10, and by up to 2 eV, with a change of sign. It moved 78 plain overlayers' shifts by a mean 4%, and seven of those by 0.05 to 0.5 eV.", "lowest_structure_in_r²SCAN+rVV10": "Back bonds broken in the cell, besides those of the atoms that were exchanged: 1. Added atoms that lie beneath a neighbour: 0. Atoms other than H, N, O, S and halogens that lie over 1.2 Å from the starting places that they best match: 1 Ti (up to 2.3 Å). New bonds among the surface's own atoms: 5 Ti–O.", "reaction_energies_eV (negative is downhill)": [{"reaction": "O(surface) + 2 HBr(g) → 2 Br(surface) + H₂O(g)", "mean_from_the_starting_surface": {"r²SCAN+rVV10": -3.04, "RPBE": -1.06, "rev-vdW-DF2": -2.49, "HSE06": -2.25}, "methods_on_its_sign": "they agree"}, {"reaction": "O(surface) + Br₂(g) → 2 Br(surface) + 1/2 O₂(g)", "mean_from_the_starting_surface": {"r²SCAN+rVV10": -1.6, "RPBE": 0.36, "rev-vdW-DF2": -0.95, "HSE06": -0.72}, "methods_on_its_sign": "they disagree, though the two with dispersion agree"}], "the_modified_layer": {"about": "All in r²SCAN+rVV10, as means over each group. For the surface's own atoms, two numbers are the values before and after the modification. Bonds are judged by distance. A back bond joins two of the starting surface's atoms, other than H and terminal groups, and counts as broken once it's 25% longer or another atom has gone into it. ICOHP (more negative for a stronger covalent bond, and not a bond energy) and the bond order ICOBI come from our DFT code's own, still provisional projection, and compare only between bonds of the same elements. Bader's charges are left out where their basins are in doubt. Löwdin's depend on the projection, and show only trends.", "added_atoms": [{"atoms": "1 Br, bonded to 1 Ti", "height_over_those_Å": 1.72, "Bader_charge_e": -0.5, "Löwdin_charge_e": -0.27, "Br–Ti": {"length_Å": 2.369, "ICOHP_eV": -4.36, "ICOBI": 1.03}}, {"atoms": "1 Br, bonded to 2 Ti", "height_over_those_Å": 1.47, "Bader_charge_e": -0.6, "Löwdin_charge_e": -0.33, "Br–Ti": {"length_Å": 2.659, "range_Å": [2.59, 2.73], "ICOHP_eV": -2.43, "ICOBI": 0.48}}], "lowest_and_highest_added_atom_over_the_starting_top_Å": [-0.83, -0.48], "mean_distance_to_the_nearest_like_added_atom_Å": {"Br": 3.95}, "the_surface's_atoms": [{"atoms": "3 Ti, bonded to 1 Br of the added atoms", "rise_Å": -0.19, "Bader_charge_e": [2.29, 2.24], "change_of_Löwdin_charge_e": -0.09, "back_bonds_an_atom": {"before": 4.7, "kept": 4.0, "broken": 0.3, "lost_in_the_exchange": 0.3}, "kept_back_bonds": {"to": "O", "length_Å": [1.907, 1.886], "ICOHP_eV": [-5.02, -5.02], "ICOBI": [0.816, 0.797]}}], "broken_back_bonds_in_the_cell": 1}, "levels_eV": {"about": "The edges are the highest filled and lowest empty levels on the mesh, from the vacuum over the top face. The whole slab's are often states of its untreated back, so the upper half's take only levels with a third or more of their weight above about the starting slab's middle, and can jump by 1 eV or more as a level crosses that share. They are a thin slab's, which may be surface states, and aren't the bulk's ionisation energy or electron affinity.", "edges": {"r²SCAN+rVV10": {"before": {"whole_slab": [-7.1, -4.71], "upper_half": [-7.31, -4.43]}, "after": {"whole_slab": [-7.58, -5.24], "upper_half": [-7.58, -5.24]}}, "HSE06": {"before": {"whole_slab": [-7.83, -4.29], "upper_half": [-8.03, -4.0]}, "after": {"whole_slab": [-8.09, -4.83], "upper_half": [-8.09, -4.83]}}}, "rise_of_the_vacuum_level_over_the_held_atoms'_potential": {"r²SCAN+rVV10": 0.52, "RPBE": 0.51, "rev-vdW-DF2": 0.47, "HSE06": 0.53}}, "other_structures": {"others_that_r²SCAN+rVV10_relaxed_to_within_0.01_to_0.2_eV_a_cell": 0, "some_with_other_sites_or_bonds (which needn't be the next lowest)": [{"r²SCAN+rVV10_energy_above_this_one_eV_a_cell": 0.47, "added_atoms": "2 Br bonded to 1 Ti. Broken bonds of the surface's own: 0."}]}, "structure": {"about": "Relaxed in r²SCAN+rVV10, in Cartesian Å, and without its 81 deepest atoms.", "cell": [[11.325, 0.0, 0.0], [0.0, 11.325, 0.0], [0.0, 0.0, 28.0]], "added": ["Br 11.23 6.94 11.37", "Br 3.81 7.44 11.02"], "others": ["O 8.13 9.90 11.27", "O 7.73 1.11 10.98", "O 10.87 0.59 10.91", "Ti 9.14 11.29 10.58", "O 7.57 3.95 10.31", "O 11.23 3.62 10.24", "O 7.63 7.31 10.20", "O 3.74 3.62 10.18", "O 3.81 0.10 10.13", "Ti 7.55 9.06 9.76", "Ti 11.30 1.88 9.70", "Ti 7.49 2.28 9.68", "Ti 11.30 5.31 9.65", "Ti 3.74 5.28 9.58", "Ti 7.54 5.63 9.53", "Ti 3.76 9.71 9.52", "Ti 3.76 1.82 9.51", "O 5.76 9.45 9.35", "O 1.87 5.51 9.28", "O 1.83 1.79 9.27", "O 2.00 9.42 9.23", "O 5.67 1.95 9.23", "O 5.62 5.57 9.23", "O 9.37 1.66 9.21", "O 9.45 5.53 9.19", "O 9.15 10.13 9.12"]}, "run_times": ["r²SCAN+rVV10 relaxation of the starting surface in our DFT code, with other functionals' single points, 2 runs (108 atoms): 575 to 1,186 s each on 16 vCPUs (AMD EPYC, AMD EPYC 9755).", "r²SCAN+rVV10 relaxations of a gas in our DFT code, with other functionals' single points, 4 runs (2 to 3 atoms): 143 to 800 s each on 8 vCPUs (AMD EPYC).", "relaxations with the treatment undone, on the learned potential PET-MAD-S (1.6): 156 s on 16 vCPUs (AMD EPYC 9755).", "HSE06 single points in our DFT code, from r²SCAN+rVV10's states, 2 runs (108 to 109 atoms): 47 to 71 s each on one H100.", "basin hopping on the learned potentials PET-MAD-XS and PET-MAD-S (1.6), 4 runs (109 atoms): 999 to 1,515 s each on 16 vCPUs (AMD EPYC, Intel Xeon).", "r²SCAN+rVV10 relaxations of a coverage's candidates in our DFT code, with other functionals' single points (109 atoms): 2,410 s on 16 vCPUs (Intel Xeon 6975P-C).", "relaxations with a learned potential, and not DFT, 3 runs (109 atoms): 1 to 2 s each on one shared H100.", "a look for atoms to remove, on the learned potential PET-MAD-S (1.6): 1 s on 16 vCPUs (Intel Xeon 6975P-C)."]}